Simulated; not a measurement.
{"formula": "NaSbS2", "space_group": "C2/c", "property": "an insulator's quasiparticle gap, as photoemission measures it", "method": {"name": "G₀W₀, starting from the crystal as relaxed in r²SCAN", "program": "dft", "settings": {"start": "PBE"}, "as_run": ["G₀W₀ from PBE, by the DFT code, on the structure that r²SCAN relaxed in the DFT code, with the screening's full dependence on frequency and without spin–orbit coupling or phonons."], "by_quantity": ["band gap, least direct gap: G₀W₀ from PBE"], "in_general": "One step of many-body perturbation theory corrects a starting functional's band edges for screened exchange and correlation. Excitons, phonons and spin–orbit coupling, which usually lower absorption edges, are left out. Started from r²SCAN it averaged 0.1 eV above 24 simple solids' measured gaps, and started from HSE06 0.3, scattering by 0.2. From r²SCAN, shallow filled d levels left gaps too narrow, by 1.4 eV in CuCl and 0.5 in ZnO, probably partly because our basis is incomplete. The DFT code calculates the quasiparticle levels. Our own scripts extrapolate them in plane waves and k-points, interpolate the corrections onto the crystal's denser bands, and for heavy atoms may estimate spin–orbit coupling from its effect in r²SCAN.", "caveats": ["One step of GW depends on its start. From PBE it usually leaves gaps too narrow, most with shallow filled d levels, or where it more than doubles PBE's gap.", "It was published in P-1, but has C2/c within 0.1 Å."]}, "notes": ["G₀W₀ from PBE, by the DFT code, on the structure that r²SCAN relaxed in the DFT code, with the screening's full dependence on frequency and without spin–orbit coupling or phonons."], "structure": {"cell": {"a": 8.285, "b": 8.328, "c": 6.863, "beta": 124.58}, "sites": [["Na", "4e", 0, 0.1343, 0.25], ["Sb", "4e", 0, 0.6015, 0.25], ["S", "8f", 0.2213, 0.4114, 0.2407]], "relaxed_in": "r²SCAN", "starting_structure": "a measured one from the Crystallography Open Database"}, "values": {"band_gap_by_G₀W₀_from_PBE_in_eV": 1.82, "least_direct_gap_by_G₀W₀_from_PBE_in_eV": 1.82, "excess_of_the_least_direct_gap_over_the_band_gap_by_G₀W₀_from_PBE_in_eV": 0}, "notes_on_the_results": {"notes": ["Band gap by G₀W₀: 1.82 eV, direct, at the zone-boundary point k = (0, 1, 0). Other k-points, in another valley or along a flat band, lie so near an edge in energy that whether the gap is direct is too close to tell. Taken at face value, the conduction band is about as high at a point near k = (0.95, 0, −0.54) as at the zone-boundary point k = (0, 1, 0). In r²SCAN the conduction-band bottom is at a point near k = (0.95, 0, −0.56), where G₀W₀'s band is too near its own bottom to tell which is lower. Here k is in the reciprocal axes of the conventional cell.", "In PBE, G₀W₀'s two edge states lie 1.04 eV apart. That is 0.07 eV more than PBE's gap, so they aren't both PBE's own band edges. With bare exact exchange in place of PBE's exchange and correlation they would lie 5.8 eV apart, so screening takes back 4.0 eV. The quasiparticles' weights Z are 0.75 at the top and 0.77 at the bottom.", "Convergence: 72 k-points, with the screening and the empty bands cut off at 100 eV, give an unconverged 1.67 eV. Extrapolating the mesh, from 36 and 72 points, changes that by 0.00 eV. Extrapolating the basis, by runs with harder PAW files and cutoffs of up to 260 eV on a coarser mesh, and by a remainder that is fitted to higher cutoffs in small cells, changes it by +0.15 eV. The numerical error is about ±0.06 eV, mostly from the basis.", "Spin–orbit coupling narrows r²SCAN's gap by 0.05 eV."], "on_the_method": {"caveats": ["The numerical error is about ±0.06 eV, mostly from the basis."], "uncertainty_of_the_calculation": {"band gap": "0.06 eV"}}}, "run_times": {"this_calculation": ["G₀W₀@PBE quasiparticle energies with their ground state, 3 runs (8 atoms): from 3.9 min (36 k-points, 479 bands, 100 eV screening cutoff) to 18 min (72 k-points, 479 bands, 100 eV screening cutoff) on 16 vCPUs, summing to 26 min.", "G₀W₀@PBE quasiparticle energies with their ground state, 3 runs (8 atoms, 4 k-points): from 19 s (479 bands, 100 eV screening cutoff) to 2.0 min (980 bands, 165 eV screening cutoff) on 4 vCPUs (AMD EPYC), summing to 2.9 min.", "r²SCAN single point with band energies, 2 runs (8 atoms, 4×4×4 k-mesh): 10 s (bands at 1 k-point) and 19 s (bands at 49 k-points) on 4 vCPUs (Intel Xeon).", "r²SCAN+SOC single point with band energies (8 atoms, 4×4×4 k-mesh, with a search for the band edges over many further k-points): 23 s on 16 vCPUs (AMD EPYC).", "Together these used 7.3 vCPU-hours."]}}